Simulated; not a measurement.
{"formula": "C6H4ClN3O4", "space_group": "P2_1", "property": "refractive index and optical absorption", "method": {"name": "r²SCAN+rVV10 by independent particles, moved to HSE06's gap, without excitons, local fields, phonons or spin–orbit coupling", "program": "dft", "known_error": "In our tests on three crystals of molecules or rare-gas atoms the refractive index was 6 to 9% too high, partly because their relaxed cells are denser than the measured ones."}, "notes": ["Local fields, which are strong in a molecule or a molecular ion, would lower the index most along its bonds, and can halve the birefringence, though they hardly changed a carbonate's.", "The onsets rest on HSE06's gap, which is too narrow in such crystals, and leave out excitons, which lower a real edge and so take back much of that error, or reverse it. In our two tests, that gap lay 0.3 and 0.4 eV above the measured edge of absorption.", "Coordinates of k are in the reciprocal axes of the conventional cell.", "The remaining notes are on the crystal's structure and ground state.", "In a crystal of molecules, the gap in r²SCAN+rVV10 was typically 35 to 45% narrower than by G₀W₀ in our tests."], "caution": "The crystal's structure or ground state is in some doubt; see the notes after the results.", "values": {"refractive_index_at_long_wavelengths": 1.97, "electronic_permittivity": 3.87, "refractive_index_at_589_nm": 2.13, "refractive_index_at_589_nm_by_polarisation": {"along b": 1.73, "at 22° from c": 2.22, "at 26° from a": 2.39}, "birefringence_at_long_wavelengths": 0.49, "birefringence_at_589_nm": 0.665, "abbe_number": 5.7, "onset_of_direct_absorption_at_1_per_μm_eV": 3.05, "onset_above_band_gap_eV": 0.07, "onset_of_direct_absorption_at_10_per_μm_eV": 3.06, "direct_absorption_at_589_nm_per_μm": 0, "efficiency_of_an_ideal_solar_cell_0.5_μm_thick_by_direct_absorption_percent": 3.7}, "structure": {"cell": {"a": 8.058, "b": 3.587, "c": 13.281, "beta": 86.66}, "sites": [["C", "2a", 0.0263, -0.0463, 0.2806], ["C", "2a", 0.0575, 1, 0.1783], ["C", "2a", 0.1457, 0.0384, 0.3499], ["C", "2a", 0.2104, 0.1403, 0.1431], ["C", "2a", 0.2946, 0.185, 0.3147], ["C", "2a", 0.3352, 0.2507, 0.2096], ["H", "2a", 0.0341, 0.423, 0.8743], ["H", "2a", 0.1193, -0.0056, 0.4298], ["H", "2a", 0.4362, 0.9637, 0.7674], ["H", "2a", 0.4911, 0.9582, 0.8925], ["O", "2a", 0.1454, 0.9945, 0.9817], ["O", "2a", 0.1478, 0.1943, 0.5954], ["O", "2a", 0.2417, 0.279, 0.7437], ["O", "2a", 0.3621, 0.3379, 0.0006], ["N", "2a", 0.1314, 0.3001, 0.6834], ["N", "2a", 0.2401, 0.159, 0.0353], ["N", "2a", 0.4801, 0.4017, 0.1809], ["Cl", "2a", 0.4412, 0.3054, 0.398]], "relaxed_in": "r²SCAN+rVV10", "starting_structure": "a measured one from the Crystallography Open Database"}, "ground_state": {"method": "r²SCAN+rVV10", "program": "dft", "energy_above_hull_meV_per_atom": 546, "magnetic_order": "none"}, "notes_on_the_results": {"notes": ["Every transition is moved up by 0.77 eV, which makes the least direct gap 3.05 eV, as in HSE06. The band gap in HSE06 is 2.97 eV, and without phonons nothing is absorbed between the two.", "The transition across r²SCAN+rVV10's least direct gap, at a point near k = (0.48, 0.33, 0.01), is weak: its Kane energy 2|p|²/m is 0.01 eV, as a mean over polarisations. The first transition at that point whose mean Kane energy is 1 eV or more lies 0.24 eV higher. But absorption is strong just above that gap, so the transition across the least direct gap doesn't describe the edge.", "The polarisations' onsets lie close together: their spread, from where one reaches 1 per μm to where all do, is 0.06 eV.", "Up to 10 eV, the mean ε₂, smoothed by 0.1 eV, has 5 peaks, of which the lowest in energy and the most prominent are 6.9 at 3.5 eV, 2.4 at 4.3 eV, 4.1 at 5.4 eV and 2.8 at 6.3 eV.", "Sunlight (AM1.5G) offers 2.0 mA/cm² above the band gap of 2.97 eV, of which a film 500 nm thick on a mirror, with no reflection at its front, absorbs 1.5 by direct transitions. With only the radiative loss of a perfect absorber with that gap, a film's efficiency would be 3.7%.", "The remaining notes are on the crystal's structure and ground state.", "The crystal's relaxation moved far from the starting structure."]}, "run_times": {"this_property": ["HSE06 single point with band energies (36 atoms, 30 k-points, bands at 9 k-points): 57 s on 16 vCPUs (AMD EPYC).", "r²SCAN+rVV10 single point with independent-particle optics (36 atoms, 48 k-points, 24-point k-mesh for the optics, 165 bands, k·p interpolation between the k-points): 21 s on 16 vCPUs (AMD EPYC).", "r²SCAN+rVV10 single point with independent-particle optics (36 atoms, 48 k-points, 1 k-point for the optics, 48 empty bands): 25 s on 16 vCPUs (AMD EPYC).", "Together these used 27 vCPU-minutes."]}}